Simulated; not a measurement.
{"material": "amorphous H₄₀Si₃₀N₂₀O₁₀ at 2.102 g/cm³", "nominal_atomic_percent": {"H": 40.0, "N": 20.0, "O": 10.0, "Si": 30.0}, "how_its_cells_were_made": "Learned potentials (NEPs) cooled 6 melts of about 140 atoms (starting temperature 3500 to 4000 K) at 7.7 to 33 K/ps, at the stated density. Of several coolings of each, the amorphous one of lowest energy was annealed by the learned potential PET-MAD. The amorphous ones were 6 from the NEP fitted to PBEsol. VASP, in r²SCAN+rVV10 without spin, then relaxed each glass's atoms at 0 K. Springs hindered gas molecules from forming while it was hot, and O from bonding to C or H. The density is an input. So fast a quench leaves far more dangling bonds than a real film has, and the composition may really crystallise or unmix.", "cell": "Number 4 of 6. One cell's values scatter about the glass's.", "atoms_in_the_cell": {"H": 56, "N": 28, "O": 14, "Si": 42}, "structure": {"method": "A learned potential's quench, last relaxed in r²SCAN+rVV10 by our DFT code.", "cubic_cell_side_angstrom": 11.353, "positions_angstrom": {"H": [[9.88, 7.27, 8.14], [4.35, 6.85, 1.43], [2.53, 3.33, 0.04], [5.14, 6.63, 9.75], [3.39, 1.48, 10.86], [6.48, 5.73, 7.86], [3.33, 5.67, 10.99], [5.54, 7.93, 7.52], [11.02, 5.14, 8.35], [7.99, 2.45, 5.61], [8.24, 10.63, 5.04], [0.02, 7.99, 6.32], [11.31, 5.22, 3.33], [3.33, 10.4, 10.77], [3.54, 10.88, 1.95], [5.46, 9.43, 9.87], [4.79, 4.76, 8.16], [11.09, 4.18, 5.58], [9.25, 8.82, 5.51], [8.59, 9.38, 8.05], [1.95, 2.99, 3.82], [4.14, 4.02, 10.32], [3.23, 6.49, 8.6], [9.67, 2.49, 1.32], [8.66, 5.11, 8.22], [11.05, 9.41, 8.38], [2.48, 0.54, 8.79], [7.21, 2.64, 8.09], [9.41, 8.69, 10.33], [7.6, 3.6, 0.84], [9.35, 3.57, 4.01], [1.16, 0.6, 1.3], [8.32, 8.01, 3.3], [8.62, 5.64, 3.88], [1.43, 4.9, 7.32], [6.41, 1.07, 4.52], [9.46, 3.34, 10.39], [1.04, 6.02, 10.2], [8.58, 10.14, 1.68], [3.87, 4.0, 6.44], [11.18, 1.77, 10.92], [6.62, 10.89, 11.32], [7.92, 8.05, 7.21], [4.08, 1.77, 5.55], [2.52, 7.75, 2.19], [10.27, 1.04, 2.9], [0.77, 3.33, 9.12], [10.11, 2.86, 7.59], [1.03, 6.96, 7.75], [6.14, 1.14, 6.47], [0.16, 3.01, 3.44], [5.94, 3.58, 6.07], [8.44, 1.12, 11.2], [6.96, 8.22, 0.57], [1.45, 2.55, 2.01], [10.24, 11.22, 0.85]], "N": [[8.74, 0.63, 7.27], [4.65, 5.25, 3.84], [6.72, 6.75, 5.42], [0.06, 0.61, 8.01], [5.97, 2.04, 11.05], [7.79, 7.66, 0.73], [9.82, 6.13, 10.45], [7.11, 0.86, 2.09], [0.3, 6.81, 1.2], [10.52, 1.61, 5.39], [0.63, 9.45, 1.78], [10.87, 7.73, 3.77], [6.62, 6.2, 2.79], [2.58, 4.95, 2.03], [0.01, 10.54, 4.42], [1.95, 2.38, 6.95], [2.01, 9.17, 4.22], [2.45, 3.62, 4.44], [8.61, 11.03, 4.19], [5.21, 4.41, 1.15], [2.41, 9.07, 8.68], [2.19, 10.93, 6.46], [3.11, 8.2, 6.5], [4.63, 8.06, 4.15], [0.13, 4.2, 0.49], [0.74, 10.48, 10.5], [6.67, 3.37, 3.51], [6.87, 11.33, 8.71]], "O": [[2.15, 8.22, 11.14], [6.52, 9.71, 3.05], [4.53, 10.45, 7.73], [7.58, 7.16, 9.53], [9.33, 6.07, 2.04], [2.29, 0.6, 3.92], [6.67, 4.65, 10.13], [4.5, 10.76, 4.34], [9.49, 6.35, 5.91], [4.56, 2.26, 8.7], [9.55, 10.98, 9.67], [6.4, 9.45, 5.68], [2.4, 6.44, 4.47], [4.59, 1.63, 2.89]], "Si": [[6.42, 6.03, 9.3], [6.2, 1.74, 3.24], [10.16, 0.39, 4.23], [0.43, 9.17, 3.47], [2.21, 9.59, 10.26], [8.01, 7.01, 2.27], [3.96, 3.79, 8.88], [3.87, 5.52, 1.0], [8.12, 5.72, 5.23], [2.39, 7.5, 7.93], [7.14, 3.6, 5.22], [10.81, 6.42, 2.64], [6.64, 8.05, 6.54], [10.64, 3.16, 4.61], [0.31, 10.85, 0.8], [9.82, 5.9, 8.7], [11.33, 5.8, 11.21], [3.14, 2.88, 5.8], [3.14, 9.75, 7.28], [10.24, 7.74, 5.41], [1.46, 8.04, 1.23], [1.67, 3.74, 1.17], [7.08, 0.89, 0.36], [5.6, 6.66, 4.11], [4.66, 1.37, 10.11], [8.46, 10.77, 8.47], [6.34, 3.7, 0.06], [10.2, 1.47, 7.09], [7.76, 10.75, 2.74], [1.78, 3.69, 8.1], [5.85, 4.67, 2.73], [5.34, 10.71, 9.14], [10.39, 2.91, 0.1], [11.07, 10.68, 9.14], [7.13, 1.27, 7.54], [3.01, 7.93, 4.8], [1.7, 0.81, 7.55], [8.71, 7.45, 10.67], [1.67, 10.73, 4.86], [2.96, 5.07, 3.72], [5.52, 9.51, 4.31], [3.72, 0.29, 3.2]]}}, "density": {"method": "It's an input.", "g_per_cm3": 2.1}, "pressure": {"method": "The static pressure at that density, in r²SCAN+rVV10 by our DFT code.", "known_error": "It was within 1.5 GPa of VASP's in 19 films. It depends on the quench, and isn't a prediction of a deposited film's stress.", "gpa": 3.6}, "thermal_conductivity": {"method": "Calculated by the harmonic theory of Allen and Feldman, in r²SCAN+rVV10 without spin, by our plane-wave PAW DFT code. That relaxed the cell's atoms again at its volume, to 0.003 eV/Å, and found its force constants by perturbation theory, at 500 eV and the k-point (¼, ¼, ¼). They were interpolated to 4×4×4 wavevectors, with the long-ranged forces of the Born charges. A mode's diffusivity sums its couplings to the others by the heat flux, and we gave that sum's delta function a Gaussian's standard deviation of 1.8 meV, which is four spacings of the lower half of the modes. The modes have Bose–Einstein statistics, and the structure is frozen at every temperature. Anharmonicity, the long free paths of sound waves, any electrons' heat and a film's interfaces are left out.", "known_error": "It failed its check, and can read far too low. For 17 films of silicon nitride, silicon and carbon at room temperature, it gave a median 0.7 of the measured value, and 0.4 to 1.0 for eight in ten. It told them apart no better than one constant does. Hydrogenated silicon came out at a third of the measured value, and a bulk diamond-like carbon at under a tenth. Three carbon films read 0.8 to 1.5 at room temperature, and 0.4 to 0.9 at 100 K.", "at_300_k_w_per_m_k": 0.645, "along_x_y_and_z_at_300_k_w_per_m_k": [0.699, 0.628, 0.608], "by_temperature_w_per_m_k": {"100 K": 0.327, "150 K": 0.442, "200 K": 0.525, "250 K": 0.591, "300 K": 0.645, "400 K": 0.726, "500 K": 0.779, "600 K": 0.816}}, "dielectric_response": {"method": "Perturbation theory in r²SCAN+rVV10 by our DFT code, on a shifted 2×2×2 mesh, with the ions' part from the harmonic modes at Γ. One soft mode can dominate that part in a cell.", "known_error": "These weren't checked against measurements, and defect levels in a quenched cell's gap can inflate them. In 16 cells the electronic constant was a median 7% above that of a method in VASP, and the static one 11%.", "electronic_dielectric_constant": 3.26, "static_dielectric_constant": 5.25, "mean_born_charges_e": {"H": -0.38, "N": -2.23, "O": -1.88, "Si": 2.63}}, "run_times": ["r²SCAN+rVV10 relaxation, perturbation theory with a field and Allen–Feldman sums in our DFT code (140 atoms): 1,497 s on 16 vCPUs (AMD EPYC)."]}